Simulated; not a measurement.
{"formula": "Pd5InSn", "space_group": "P4/mmm", "property": "electric field gradients and quadrupole couplings", "method": {"name": "r²SCAN", "program": "our DFT code", "known_error": "In our tests on 74 crystals, 83 quadrupole couplings of various elements lay typically 10% from the measured ones, and within 25% four times in five, though small ones can be far off."}, "notes": ["The gradients are for atoms at rest. Vzz is the tensor's principal value of largest size. A coupling is the size of eQVzz/h, for the isotope's tabulated quadrupole moment Q (Stone, IAEA, INDC(NDS)-0833, 2021). A site's number counts its element's sites in the structure's order.", "Spin–orbit coupling is left out, which can move the gradients at and beside In and Sn. In our tests it moved some heavy elements' by next to nothing, and Bi's in Bi₂Se₃ by over half."], "caution": "Some of these results are doubtful; see the notes after them.", "structure": {"cell": {"a": 4.065, "c": 7.327}, "sites": [["Pd", "1a", 0, 0, 0], ["Pd", "4i", 0, 0.5, 0.2664], ["In", "1c", 0.5, 0.5, 0], ["Sn", "1b", 0, 0, 0.5]], "relaxed_in": "r²SCAN", "starting_structure": "a calculated one from the Alexandria database"}, "values": {"sites": {"Pd1": {"Vzz_1e21_V_per_m2": -5.94, "asymmetry": 0.0, "isotope": "105Pd", "quadrupole_coupling_size_MHz": 94.8, "highest_NQR_line_MHz": 28.4}, "Pd2": {"Vzz_1e21_V_per_m2": 4.8, "asymmetry": 0.65, "isotope": "105Pd", "quadrupole_coupling_size_MHz": 76.6, "highest_NQR_line_MHz": 21.4}, "In": {"Vzz_1e21_V_per_m2": -2.49, "asymmetry": 0.0, "Vzz_axis": "along c", "isotope": "115In", "quadrupole_coupling_size_MHz": 46.5, "highest_NQR_line_MHz": 7.76}, "Sn": {"Vzz_1e21_V_per_m2": -6.84, "asymmetry": 0.0}}}, "ground_state": {"method": "r²SCAN", "program": "our DFT code", "energy_above_hull_meV_per_atom": 43, "magnetic_order": "none"}, "notes_on_the_results": {"notes": ["By Löwdin's projections, In's p orbital along the axis of Vzz holds 0.72 electrons, and the two across it 0.65 each on average. These counts move charge from anions to cations, so they compare only between sites with like neighbours, and to about 0.03 electron. In our tests an imbalance of under 0.2 electron followed the gradient poorly.", "The gradient at Pd1 and Pd2 is what is left of large parts that cancel. In our repeats of gradients over 0.3 × 10²¹ V/m² that passed our other checks, our DFT code's and VASP's sizes differed by over a quarter at 3 of 36 sites of Pd and 12 of 55 of Pt.", "At Pd1, Pd2 and Sn, a coarser mesh of k-points may change the gradient by up to a quarter, or by 0.04 × 10²¹ V/m² where it is small."]}, "run_times": {"this_property": ["Our DFT code, r²SCAN single point with electric field gradients (7 atoms, 3,136 k-points): 17 s on 16 vCPUs (Intel Xeon).", "Our DFT code, r²SCAN single point with electric field gradients (7 atoms, 1,452 k-points): 44 s on 4 vCPUs (Intel Xeon).", "Our DFT code, r²SCAN single point (7 atoms, 720 k-points): 29 s on 4 vCPUs (Intel Xeon).", "Together these used 9.4 vCPU-minutes."]}}